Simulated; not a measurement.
{"formula": "Cs2NiVS4", "space_group": "C2/c", "property": "Bader charges", "method": {"name": "r²SCAN+rVV10, with Bader's analysis of the density", "program": "our DFT code", "known_error": "In our tests on over 100 crystals, our DFT code's and VASP's mean charges of an element differed by 0.01 e in the median, and by about 0.3 e at most, in perchlorates, where our DFT code's match a calculation with all the electrons."}, "notes": ["A Bader charge is not an oxidation state: in a salt it's usually smaller, and in an alloy it also counts how the atoms share the space.", "Our own script averages the atoms' charges, and gives any maximum of the density on a bond between two like atoms of a non-metal or metalloid to those atoms.", "The remaining notes are on the crystal's structure and ground state.", "r²SCAN's large moments can open a gap in a chalcogenide or pnictide of Fe, Co or Ni that is really a metal, as FeSe is, though a real gap may also be over twice as wide.", "r²SCAN+rVV10 can choose the wrong magnetic order, or give one to a crystal that really has none."], "structure": {"cell": {"a": 13.649, "b": 5.372, "c": 13.752, "beta": 117.78}, "sites": [["Cs", "8f", 0.164, 0.2413, 0.0816], ["Ni", "4e", 0, 0.0043, 0.25], ["V", "4e", 0, 0.4955, 0.25], ["S", "8f", 0.0767, 0.2597, 0.6788], ["S", "8f", 0.1227, 0.2597, 0.3748]], "relaxed_in": "r²SCAN+rVV10", "starting_structure": "a calculated one from the Alexandria database"}, "values": {"mean_charges_e": {"Cs": 0.83, "Ni": 0.55, "V": 1.54, "S": -0.94}, "mean_basin_volumes_Å3": {"Cs": 36.8, "Ni": 12.8, "V": 9.6, "S": 31.7}}, "ground_state": {"method": "r²SCAN+rVV10", "program": "our DFT code", "energy_above_hull_meV_per_atom": 0, "magnetic_order": "antiferromagnetic"}, "notes_on_the_results": {"notes": ["The remaining notes are on the crystal's structure and ground state.", "The crystal's relaxation began in space group Fddd with 16 atoms in the primitive cell, and didn't keep that symmetry."]}, "run_times": {"this_property": ["Our DFT code, r²SCAN+rVV10 single point with Bader charges (32 atoms, 56 k-points, spin-polarised): 2.1 min on 16 vCPUs (Intel Xeon)."]}}